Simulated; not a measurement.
{"formula": "Sc4Ti3O12", "space_group": "P-1", "property": "refractive index and optical absorption", "method": {"name": "r²SCAN by independent particles, moved to HSE06's gap, without excitons, local fields, phonons or spin–orbit coupling", "program": "dft", "known_error": "In our tests on 54 crystals with direct gaps over 1.2 eV, it missed the refractive index measured below the gap by 3% on average, while Abbe numbers were about a quarter too high, and absorption near the edge was often only half the measured."}, "notes": ["The onsets share the error of HSE06's gap. In our tests on 35 oxides of early transition metals to which it gave over 4 eV, HSE06's gap was always wider than the measured one, mostly an edge of absorption, by 1.0 eV on average.", "The remaining notes are on the crystal's structure and ground state.", "In a wide-gap oxide of Ti, V, Nb, Ta, Mo or W, the gap in r²SCAN is typically 0 to 15% below the measured edge of absorption, by our tests."], "structure": {"cell": {"a": 5.874, "b": 6.027, "c": 12.067, "alpha": 99.55, "beta": 99.97, "gamma": 98.63}, "sites": [["Sc", "2i", 0.1133, 0.1363, 0.407], ["Sc", "2i", 0.1988, 0.3867, 0.683], ["Sc", "2i", 0.198, 0.3831, 0.1837], ["Sc", "2i", 0.3672, 0.6934, 0.9474], ["Ti", "2i", 0.1043, 0.1551, 0.9134], ["Ti", "2i", 0.3445, 0.6606, 0.4441], ["Ti", "2i", 0.492, 0.9877, 0.7395], ["O", "2i", 0.0694, 0.8259, 0.9634], ["O", "2i", 0.0828, 0.4086, 0.8403], ["O", "2i", 0.0824, 0.4205, 0.3406], ["O", "2i", 0.096, 0.8165, 0.4595], ["O", "2i", 0.1727, 0.0262, 0.2018], ["O", "2i", 0.1929, 0.0469, 0.6945], ["O", "2i", 0.3149, 0.4255, 0.0393], ["O", "2i", 0.3227, 0.4254, 0.5363], ["O", "2i", 0.4122, 0.0883, 0.9048], ["O", "2i", 0.4119, 0.6924, 0.2939], ["O", "2i", 0.4292, 0.6889, 0.7777], ["O", "2i", 0.4713, 0.1255, 0.4103]], "relaxed_in": "r²SCAN", "starting_structure": "a calculated one from the Materials Project"}, "values": {"refractive_index_at_long_wavelengths": 2.19, "electronic_permittivity": 4.8, "refractive_index_at_589_nm": 2.25, "refractive_index_at_589_nm_by_polarisation": {"at 37° from b": 2.21, "at 24° from c": 2.27, "at 29° from a": 2.29}, "birefringence_at_long_wavelengths": 0.073, "birefringence_at_589_nm": 0.081, "abbe_number": 27, "onset_of_direct_absorption_at_1_per_μm_eV": 4.63, "onset_above_band_gap_eV": 0.1, "onset_of_direct_absorption_at_10_per_μm_eV": 4.85, "direct_absorption_at_589_nm_per_μm": 0, "efficiency_of_an_ideal_solar_cell_0.5_μm_thick_by_direct_absorption_percent": 0.0}, "ground_state": {"method": "r²SCAN", "program": "dft", "energy_above_hull_meV_per_atom": 11, "magnetic_order": "none"}, "notes_on_the_results": {"notes": ["Every transition is moved up by 1.25 eV, which makes the least direct gap 4.54 eV, as in HSE06. That is also its band gap, to within 0.02 eV.", "The transition across r²SCAN's least direct gap, at Γ, is weak: its Kane energy 2|p|²/m is 0.02 eV, as a mean over polarisations. The first transition at that point whose mean Kane energy is 1 eV or more lies 1.32 eV higher.", "The polarisations' onsets lie close together: their spread, from where one reaches 1 per μm to where all do, is 0.06 eV.", "Up to 12 eV, the mean ε₂, smoothed, has a peak of 7.0 at 8.6 eV."]}, "run_times": {"this_property": ["HSE06 single point with band energies (38 atoms, 18 k-points, bands at 8 k-points): 64 s on 16 vCPUs (AMD EPYC).", "r²SCAN single point with independent-particle optics, 2 runs (38 atoms, 40 k-points): 27 s (1 k-point for the optics, 125 empty bands) and 10 min (166 empty bands) on 16 vCPUs (AMD EPYC).", "Together these used 3.2 vCPU-hours."]}}